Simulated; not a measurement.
{"formula": "BaSe2", "space_group": "C2/c", "property": "point defect", "of": {"defect": "Sb on Se's site"}, "method": {"name": "HSE06 supercell at one k-point, with the atoms held where r²SCAN+rVV10 left them after a search in PBEsol, and corrected for its size", "program": "VASP 6.6.1, with our DFT code for the band gap and the permittivities, and pydefect 0.10.1 for the correction", "known_error": "Only two deep acceptors' levels were checked, which were 0.06 and 0.13 eV deeper than measured."}, "notes": ["Charges from +1 to −1 were calculated, in a supercell of 48 atoms whose images lie 9.9 Å apart. There, at one mean-value k-point, away from Γ, VASP relaxed ten defect structures with PBEsol, and then, with r²SCAN+rVV10, the best at each charge that the defect held. A relaxation stops, often at its first step in the second functional, once it is predicted to gain under 4 meV more in the first or 8 meV in the second, and that gain is counted. One that runs out of steps may have up to 50 meV left. The size correction (after Kumagai and Oba) uses a static permittivity of 8.4 to 13.5 by axis.", "Only the nearest neighbours are listed, so longer bonds may be left out."], "caution": "The crystal's structure or ground state is in some doubt; see the notes after the results.", "structure": {"cell": {"a": 9.775, "b": 4.915, "c": 9.314, "beta": 117.87}, "sites": [["Ba", "4e", 0, 0.1279, 0.25], ["Se", "8f", 0.1567, 0.3711, 0.0271]], "relaxed_in": "r²SCAN+rVV10", "starting_structure": "a measured one from the Crystallography Open Database"}, "values": {"host_band_gap_eV": 1.64, "stable_charges": [1, -1], "further_charges_may_be_stable": true, "transition_levels": [{"charges": "+1/-1", "above_valence_band_eV": 0.84, "below_conduction_band_eV": 0.8}]}, "ground_state": {"method": "r²SCAN+rVV10", "program": "our DFT code", "energy_above_hull_meV_per_atom": 11, "magnetic_order": "none"}, "notes_on_the_results": {"notes": ["VASP then ran HSE06 on four of the defect's structures and on the perfect cell, with the atoms held. Those are the states that were stable in r²SCAN or might become so, and the hybrid hasn't tested any other charge. The valence-band top is the perfect cell's highest level, moved by r²SCAN's step from its k-point to the true top, and the gap of 1.6 eV is HSE06's by our DFT code.", "As the Fermi level rises through the gap, the defect's charge goes from +1 to −1. (+1/−1) lies 0.84 eV above the valence-band top and 0.80 eV below the conduction-band bottom. It takes more than one electron at once, but there the charge 0 lies 0.08 eV higher, so near that a negative U isn't shown.", "Counting from the valence-band top, the study from r²SCAN+rVV10's energies, in the same gap, has (+1/−1) at 0.73 eV.", "At a charge of −1, it has 3 Se at 2.58 to 2.79 Å, where Se had 1 Se at 2.42 Å, and lies 1.5 Å off the site, and one Se atom has moved 1.4 Å towards the defect's site. At a charge of +1, it has 2 Se at 2.55 to 2.58 Å, where Se had 1 Se at 2.42 Å, and lies 1.5 Å off the site, and one Se atom has moved 1.3 Å towards the defect's site.", "The remaining notes are on the crystal's structure and ground state.", "At its size, the gap in r²SCAN+rVV10 is typically 20 to 40% too narrow, by our tests, and can be under half the real one."]}, "run_times": {"this_property": ["Our DFT code, r²SCAN single point, 2 runs (6 atoms): 7 s (60 k-points) and 14 s (240 k-points) on 4 vCPUs (AMD EPYC).", "Our DFT code, r²SCAN single point with band energies, 5 runs (6 atoms): from 6 s (60 k-points, bands at 15 k-points) to 15 s (60 k-points, bands at 103 k-points) on 4 vCPUs (AMD EPYC), summing to 53 s.", "Our DFT code, HSE06 single point with band energies (6 atoms, 81 k-points, bands at 7 k-points): 2.0 min on 16 vCPUs (AMD EPYC).", "Our DFT code, r²SCAN DFPT Γ-point phonons, permittivity and Born charges with their ground state (6 atoms, 120 k-points, 800-point k-mesh for the density and further k-points of its own for the field's response): 2.3 min on 16 vCPUs (AMD EPYC).", "pydefect, finite-size charge corrections, 19 runs: 2 to 4 s each on 4 vCPUs, summing to 49 s.", "Its runs, timed or not, include those on the perfect crystal, and the semilocal search for the defect's structures."]}}